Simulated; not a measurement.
{"formula": "Fe2RhPt6", "space_group": "C2/m", "property": "electric field gradients and quadrupole couplings", "method": {"name": "r²SCAN", "program": "dft", "known_error": "These runs use the DFT code's usual PAW data, as the ground state did."}, "notes": ["The gradients are for atoms at rest. Vzz is the tensor's principal value of largest size. A site's number counts its element's sites in the structure's order.", "Spin–orbit coupling is left out, which can move the gradients at and beside Pt. In our tests it moved some heavy elements' by next to nothing, and Bi's in Bi₂Se₃ by over half.", "The gradients are those of the magnetic state, whose order, uneven filling of the orbitals or slight distortion can give a site a gradient or an asymmetry that the structure's symmetry forbids. Where it makes a site's atoms differ, the largest is given.", "The remaining notes are on the crystal's structure and ground state.", "r²SCAN puts the magnetic metals Cr, Fe and Co too low in energy beside many of their compounds, so one that has been made can seem unstable, most of all where that element is among its competing phases.", "The magnetic orders were compared without spin–orbit coupling, which is strong on Rh, and can change which is lowest.", "r²SCAN can give a metal moments that are too large, or that the real one lacks, and can choose the wrong order."], "caution": "Some of these results are doubtful; see the notes after them.", "values": {"sites": {"Fe": {"Vzz_1e21_V_per_m2": 0.65, "asymmetry": 0.79}, "Rh": {"Vzz_1e21_V_per_m2": -3.18, "asymmetry": 0.33}, "Pt1": {"Vzz_1e21_V_per_m2": 2.76, "asymmetry": 0.88, "Vzz_axis": "at 19° to its shortest bond (to Rh)"}, "Pt2": {"Vzz_1e21_V_per_m2": 3.41, "asymmetry": 0.92, "Vzz_axis": "at 86° to its shortest bond (to Pt)"}, "Pt3": {"Vzz_1e21_V_per_m2": 2.15, "asymmetry": 0.29, "Vzz_axis": "at 37° to its shortest bond (to Fe)"}}}, "structure": {"cell": {"a": 8.682, "b": 3.892, "c": 8.234, "beta": 108.88}, "sites": [["Fe", "4i", 0.335, 0, 0.7784], ["Rh", "2a", 0, 0, 0], ["Pt", "4i", 0.0051, 0, 0.6744], ["Pt", "4i", 0.3302, 0, 0.4448], ["Pt", "4i", 0.3342, 0, 0.1046]], "relaxed_in": "r²SCAN", "starting_structure": "a calculated one from the Alexandria database"}, "ground_state": {"method": "r²SCAN", "program": "dft", "energy_above_hull_meV_per_atom": 45, "magnetic_order": "ferromagnetic"}, "notes_on_the_results": {"notes": ["By Löwdin's projections in the DFT code, Pt1's d orbitals hold 9.00 electrons, and dxy + dx²−y² − (dxz + dyz)/2 − dz² is +0.02, with z along the axis of Vzz; Pt2's d orbitals hold 9.01 electrons, and dxy + dx²−y² − (dxz + dyz)/2 − dz² is −0.02, with z along the axis of Vzz; Pt3's d orbitals hold 8.97 electrons, and dxy + dx²−y² − (dxz + dyz)/2 − dz² is −0.08, with z along the axis of Vzz. These counts move charge from anions to cations, so they compare only between sites with like neighbours, and to about 0.03 electron. A positive imbalance makes Vzz more positive, but uneven p orbitals, which aren't counted, often outweigh it.", "The gradient at Pt1, Pt2 and Pt3 is what is left of large parts that cancel.", "At Fe and Rh, a coarser mesh of k-points may change the gradient by up to a quarter, or by 0.04 × 10²¹ V/m² where it is small.", "We haven't compared a gradient at Pt1, Pt2 and Pt3 with measurement, so the known error doesn't cover it.", "Where the asymmetry is near 1, Vzz's sign and axis say little."]}, "run_times": {"this_property": ["r²SCAN single point with electric field gradients (9 atoms, 3,267 k-points, spin-polarised): 5.0 min on 16 vCPUs (Intel Xeon).", "r²SCAN single point with electric field gradients on a coarser k-mesh as a check (9 atoms, 1,512 k-points, spin-polarised): 99 s on 16 vCPUs (Intel Xeon).", "r²SCAN single point (9 atoms, 810 k-points, spin-polarised): 73 s on 16 vCPUs (AMD EPYC).", "Together these used 2.1 vCPU-hours."]}}